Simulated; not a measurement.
{"formula": "Ag3AuZn4", "space_group": "I4/mmm", "property": "Mössbauer parameters", "of": {"nucleus": "197Au"}, "method": {"name": "r²SCAN", "program": "dft", "known_error": "Those of linear gold(I) were 11 to 38% too small, and those of square-planar gold(III) up to 1.9 mm/s off, most of all where the measured one is near zero."}, "notes": ["Spin–orbit coupling is left out, which can move the gradients at and beside Au. In our tests it moved some heavy elements' by next to nothing, and Bi's in Bi₂Se₃ by over half.", "The line was fitted to shifts from −1.47 to +2.45 mm/s, so one outside that range may be further off."], "caution": "The crystal's structure or ground state is in some doubt; see the notes after the results.", "values": {"sites": {"Au": {"isomer_shift_mm_per_s": null, "quadrupole_splitting_mm_per_s": 0.45, "Vzz_1e21_V_per_m2": 4.24, "asymmetry": 0, "Vzz_axis": "along c"}}}, "structure": {"cell": {"a": 4.27, "c": 13.641}, "sites": [["Ag", "2a", 0, 0, 0], ["Ag", "4e", 0, 0, 0.2475], ["Au", "2b", 0, 0, 0.5], ["Zn", "8g", 0, 0.5, 0.124]], "relaxed_in": "r²SCAN", "starting_structure": "a calculated one from the Alexandria database"}, "ground_state": {"method": "r²SCAN", "program": "dft", "energy_above_hull_meV_per_atom": 19, "magnetic_order": "none"}, "notes_on_the_results": {"notes": ["The parameters are for atoms at rest. Velocities are for the γ ray of 77.3 keV. The splitting has the sign of eQVzz, for the ground level's tabulated quadrupole moment Q of +547 mb (Stone, IAEA, INDC(NDS)-0833, 2021).", "At Au the isomer shift comes out as +2.60 mm/s.", "By Löwdin's projections in the DFT code, Au's d orbitals hold 9.78 electrons, and dxy + dx²−y² − (dxz + dyz)/2 − dz² is 0.00, with z along the axis of Vzz. These counts move charge from anions to cations, so they compare only between sites with like neighbours, and to about 0.03 electron. A positive imbalance makes Vzz more positive, but uneven p orbitals, which aren't counted, often outweigh it.", "The isomer shift is against a source in Pt, from the density at the nucleus by a straight line that is fitted to the measured shifts of 12 sites. It misses those by nearly a fifth of their range, so the shift isn't given as a value.", "The remaining notes are on the crystal's structure and ground state.", "Started from a learned potential's guess instead, DFT relaxes the crystal into another form, with space group I4/mmm and 15.51 Å³ per atom, which is 5 meV per atom lower, and which the energy above the hull doesn't count."]}, "run_times": {"this_property": ["r²SCAN single point with electric field gradients (8 atoms, 3,200 k-points): 56 s on 4 vCPUs (Intel Xeon).", "r²SCAN single point with electric field gradients on a coarser k-mesh as a check (8 atoms, 1,728 k-points): 17 s on 4 vCPUs (Intel Xeon).", "r²SCAN single point (8 atoms, 800 k-points): 26 s on 4 vCPUs (AMD EPYC).", "Together these used 6.6 vCPU-minutes."]}}